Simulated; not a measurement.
{"formula": "La4FeIn", "space_group": "Immm", "property": "relaxed structure and formation energy", "method": {"name": "r²SCAN", "program": "dft", "known_error": "On magnetic metals in our tests, it missed measured formation enthalpies by 0.08 eV per atom and volumes by 2% on average. Its competing phases and elements may have used any of our builds. Put on one zero, their energies agreed within 0.13 meV per atom in nine of ten, but about one magnetic run in fifty ended in another state."}, "notes": ["The hull is built from a list of measured and predicted phases of these elements, in the same method. Most of those were relaxed by a learned potential and then loosely by DFT, which in a few left the potential's cell as it was.", "In our tests the cohesive energies of 22 transition metals missed by 0.4 eV per atom on average, and a compound carries its elements' errors in proportion.", "The states at the Fermi level are averaged over about 0.1 eV.", "A label such as La1 counts that element's sites, in the structure's order.", "The formation energy is relative to double hcp La, ferromagnetic bcc Fe and tetragonal In.", "Our list of phases has no other structure of this formula, so none was compared.", "r²SCAN puts the magnetic metals Cr, Fe and Co too low in energy beside many of their compounds, so one that has been made can seem unstable, most of all where that element is among its competing phases. In our tests, the formation energies of CoSb, Co₂P, Zr₂Co, HfCo₂, FeGe, FeSi and Cr₃Si lay about 0.1 to 0.2 eV per atom above measured ones, but those of Pt's alloys with Cr or Fe (CrPt₃, FePt, FePt₃ and Fe₃Pt) lay about as far below.", "r²SCAN can give a metal moments that are too large, or that the real one lacks, and can choose the wrong order."], "structure": {"cell": {"a": 6.14, "b": 7.404, "c": 16.026}, "sites": [["La", "4g", 0, 0.2811, 0], ["La", "4i", 0, 0, 0.188], ["La", "8l", 0, 0.2369, 0.3802], ["Fe", "4e", 0.3093, 0, 0], ["In", "4j", 0.5, 0, 0.3048]], "relaxed_in": "r²SCAN", "before_relaxation": {"source": "a guess, made by putting other elements into a known structure and scaling its cell", "space_group": "C2/c", "cell": {"a": 8.951, "b": 13.518, "c": 6.291, "beta": 108.05}, "sites": [["La", "8f", 0.1136, 0.168, 0.0509], ["La", "8f", 0.2226, 0.4209, 0.3912], ["Fe", "4e", 0, 0.9991, 0.25], ["In", "4e", 0, 0.6212, 0.25]]}}, "values": {"formation_energy_eV_per_atom": -0.182, "energy_above_hull_meV_per_atom": 79, "cohesive_energy_eV_per_atom": 3.98, "band_gap_eV": 0.0, "states_at_fermi_level_per_eV_per_atom": 0.82, "unenhanced_sommerfeld_coefficient_mJ_per_K2_per_mol_of_atoms": 1.94, "density_g_per_cm3": 6.62, "volume_Å3_per_atom": 30.36, "magnetic_order": "antiferromagnetic", "kind_of_order_is_decided_in_this_method": true, "net_moment_μB_per_formula_unit": 0.0, "dimensions_of_bonding": 3, "is_polar": false, "nearest_neighbours_Å": {"Fe–Fe": 2.34, "La–Fe": 2.82, "La–La": 3.24, "La–In": 3.52}, "neighbours": {"La1": "2 Fe at 2.82 Å (85° apart), 7 La (1 at 3.24, 4 at 3.62 and 2 at 3.66 Å) and 2 In at 3.52 Å", "La2": "8 La (2 at 3.54, 2 at 3.66 and 4 at 3.80 Å), 2 Fe at 3.56 Å and 4 In (2 at 3.60 and 2 at 3.70 Å)", "La3": "2 Fe at 2.97 Å (46° apart), 8 La at 3.51 to 3.90 Å and 3 In (1 at 3.55 and 2 at 3.74 Å)", "Fe": "1 Fe at 2.34 Å and 8 La (2 at 2.82, 4 at 2.97 and 2 at 3.56 Å)", "In": "12 La at 3.52 to 3.74 Å [anticuboctahedron]"}, "lowest_mixture_of_other_formulas": [{"formula": "La3In", "space_group": "P6_3/mmc", "share_of_atoms": 0.667, "formation_energy_eV_per_atom": -0.392, "structure_is_by_analogy": true}, {"formula": "Fe", "share_of_atoms": 0.167}, {"formula": "La", "share_of_atoms": 0.167}], "energy_above_that_mixture_meV_per_atom": 79}, "notes_on_the_results": {"notes": ["DFT reaches this structure both by itself and after a learned potential has taken the relaxation's first steps. No distortion of lower symmetry was looked for, except any that an order of spins or orbitals brings, so the crystal may be unstable against one.", "The crystal's relaxation began in space group C2/c with 12 atoms in the primitive cell, and ended within 0.03 Å of the higher symmetry of space group Immm.", "The La₃In in the mixture lies 6 meV per atom below a measured form, which is in space group Pm-3m (COD 1538828)."]}, "run_times": {"relaxation_and_ground_state": ["The learned potential PET-OMat, first guess at the structure, which DFT may not use (12 atoms): 9 s on 4 vCPUs (AMD EPYC).", "r²SCAN single point, 3 runs (12 atoms): from 25 s (96 k-points, light settings) to 66 s (24 k-points, spin-polarised) on 4 vCPUs (Intel Xeon), summing to 2.3 min.", "r²SCAN single point, 25 runs (spin-polarised): from 13 s (12 atoms, 96 k-points, light settings) to 1.8 min (24 atoms, 48 k-points, light settings) on 16 vCPUs, summing to 20 min.", "r²SCAN relaxation, 7 runs (spin-polarised): from 17 s (12 atoms, 96 k-points, 2 steps) to 7.8 min (24 atoms, 120 k-points, 6 steps) on 16 vCPUs, summing to 21 min.", "r²SCAN single point with band energies (24 atoms, 120 k-points, bands at 166 k-points, spin-polarised): 15 min on 16 vCPUs (Intel Xeon).", "Together these used 15 vCPU-hours."]}}